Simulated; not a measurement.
{"formula": "Ti10Ga3Sb3", "space_group": "P-62m", "property": "relaxed structure and formation energy", "method": {"name": "r²SCAN", "program": "dft", "known_error": "On alloys and other crystals with few anions or none in our tests, it missed measured formation enthalpies by 0.05 eV per atom and volumes by 1.5% on average. Its competing phases and elements may have used any of our builds. Put on one zero, their energies agreed within 0.13 meV per atom in nine of ten, but about one magnetic run in fifty ended in another state."}, "notes": ["A learned potential took the relaxation's first steps, and DFT finished it. No distortion of lower symmetry was looked for, except any that an order of spins or orbitals brings, so the crystal may be unstable against one.", "The values with spin–orbit coupling rest on a further run, with no atom moved. All the others leave it out.", "The hull is built from a list of measured and predicted phases of these elements, in the same method. Most of those were relaxed by a learned potential and then loosely by DFT, which in a few left the potential's cell as it was.", "In our tests the cohesive energies of 22 transition metals missed by 0.4 eV per atom on average, and a compound carries its elements' errors in proportion.", "The states at the Fermi level are averaged over about 0.1 eV.", "A label such as Ti1 counts that element's sites, in the structure's order.", "The formation energy is relative to ω-Ti (lower in r²SCAN than its usual form), α-Ga and rhombohedral Sb.", "Our list of phases has no other structure of this formula, so none was compared.", "The relaxed crystal is itself among the listed phases, one from the Materials Project."], "values": {"formation_energy_eV_per_atom": -0.542, "energy_above_hull_meV_per_atom": 48, "cohesive_energy_eV_per_atom": 4.48, "band_gap_eV": 0.0, "states_at_fermi_level_per_eV_per_atom": 0.61, "unenhanced_sommerfeld_coefficient_mJ_per_K2_per_mol_of_atoms": 1.44, "density_g_per_cm3": 6.23, "volume_Å3_per_atom": 17.54, "magnetic_order": "none", "formation_energy_with_spin_orbit_eV_per_atom": -0.541, "band_gap_with_spin_orbit_eV": 0.0, "states_at_fermi_level_with_spin_orbit_per_eV_per_atom": 0.61, "dimensions_of_bonding": 3, "is_polar": false, "nearest_neighbours_Å": {"Ti–Ti": 2.55, "Ti–Ga": 2.65, "Ti–Sb": 2.71}, "neighbours": {"Ti1": "3 Ga (2 at 2.65 and 1 at 2.84 Å), 2 Sb at 2.89 Å and 10 Ti (4 at 3.24, 4 at 3.27 and 2 at 3.39 Å)", "Ti2": "3 Sb (2 at 2.71 and 1 at 2.84 Å), 2 Ga at 2.89 Å and 10 Ti (2 at 3.25, 4 at 3.27 and 4 at 3.34 Å)", "Ti3": "8 Ti (2 at 2.55 to 2.76 and 6 at 3.24 to 3.34 Å), 3 Ga at 2.74 Å and 3 Sb at 2.76 Å", "Ga": "9 Ti at 2.65 to 2.89 Å and 2 Sb at 3.15 Å", "Sb": "9 Ti at 2.71 to 2.89 Å and 2 Ga at 3.15 Å"}, "lowest_mixture_of_other_formulas": [{"formula": "Ti5GaSb2", "space_group": "I4/mcm", "share_of_atoms": 0.75, "formation_energy_eV_per_atom": -0.617, "structure_is_from": "OQMD"}, {"formula": "Ti5Ga3", "space_group": "I4/mcm", "share_of_atoms": 0.25, "formation_energy_eV_per_atom": -0.507, "structure_is_from": "the Materials Project"}], "energy_above_that_mixture_meV_per_atom": 48}, "structure": {"cell": {"a": 7.812, "c": 5.31}, "sites": [["Ti", "3f", 0.2502, 0, 0], ["Ti", "3g", 0.7601, 0, 0.5], ["Ti", "4h", "1/3", "2/3", 0.2398], ["Ga", "3f", 0.6138, 0, 0], ["Sb", "3g", 0.3971, 0, 0.5]], "relaxed_in": "r²SCAN", "before_relaxation": {"source": "a calculated one from the Materials Project", "space_group": "P-62m", "cell": {"a": 7.817, "c": 5.312}, "sites": [["Ti", "3f", 0.2494, 0, 0], ["Ti", "3g", 0.7613, 0, 0.5], ["Ti", "4h", "1/3", "2/3", 0.2397], ["Ga", "3f", 0.6133, 0, 0], ["Sb", "3g", 0.3979, 0, 0.5]]}}, "notes_on_the_results": {"notes": ["No lower state came from starting with parallel or opposed spins."]}, "run_times": {"relaxation_and_ground_state": ["The learned potential PET-MAD, first guess at the structure, which DFT may not use (16 atoms): 9 s on 4 vCPUs (AMD EPYC).", "r²SCAN single point, 11 runs: from 20 s (16 atoms, 175 k-points, light settings) to 3.2 min (32 atoms, 100 k-points, spin-polarised, light settings) on 4 vCPUs, summing to 11 min.", "r²SCAN single point, 2 runs (spin-polarised, light settings): 34 s (16 atoms, 175 k-points) and 46 s (32 atoms, 100 k-points) on 16 vCPUs (AMD EPYC).", "r²SCAN single point (32 atoms, 126 k-points, spin-polarised, light settings): 6 s on one H100 GPU.", "r²SCAN relaxation (16 atoms, 175 k-points, 5 steps): 14 s on 16 vCPUs (Intel Xeon Platinum 8488C).", "r²SCAN single point with band energies (16 atoms, 200 k-points, bands at 104 k-points): 32 s on 16 vCPUs (AMD EPYC).", "r²SCAN single point with density of states (16 atoms, 96 k-points, 768-point k-mesh for the density of states): 64 s on 4 vCPUs (Intel Xeon Platinum 8259CL).", "r²SCAN+SOC single point with density of states (16 atoms, 96 k-points, 768-point k-mesh for the density of states): 5 s on one H100 GPU.", "Together these used 82 vCPU-minutes and 10 s of an H100."]}}